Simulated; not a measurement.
{"material": "amorphous SiO₂/largely crystalline HfO₂ with an oxide layer of 75% Po and 25% In", "family": "dipole layers between amorphous silica and largely crystalline hafnia", "design": {"dopant": "Po", "codopant": "In", "share": 25}, "added_cations_1e14_per_cm2": {"In": 1.81, "Po": 5.44}, "method": "Learned potentials made this structure. NEP89 quenched the two films, and PET-MAD relaxed them, and then, with every mass set to 25 u, melted the middle of the stack at 5000 K, held it at 3200 K for 4.5 ps, cooled it to 1400 K in 9 ps and then to 100 K, and relaxed it. r²SCAN at 500 eV (PAW, Γ point, dipole correction) then relaxed it for up to 12 steps, towards 0.12 eV/Å. Atoms tagged 0 stayed where the potentials put them, and those tagged 2 moved as one body. The undoped stacks' and crystalline oxides' values were calculated beforehand in the DFT code, with the same PAW files. A threshold shift is the vacuum step of a blank, which is the same stack with a layer of HfO₂, less this stack's.", "check_against_measurements": "This method missed its check: for six elements, differences between mean shifts were 0.32 V off, where 0.25 was allowed and predicting no change gives 0.44. That supports a large change's direction, and not its size. The other quantities are unchecked. No measured shift was compared for In. No measured shift was compared for Po.", "limits": "There is no silicon channel, gate metal or fixed charge, and the layer was put at the interface by hand. The potentials have no explicit long-range electrostatics. PET-MAD's energies favour large dipoles more than r²SCAN's do, so it probably exaggerates differences between layers. The slab's free faces can set its gap. The melt's height is fixed by an assumed volume for each oxide, which the added thickness mostly repeats.", "note": "This is one small glass. Its step scatters from glass to glass by 0.6 to 1.2 V, depending on the layer, so only the mean of many is a prediction. A state's shares are as the DFT code divides it among the atoms, and another division would give other shares.", "zero_of_the_shifts": "The blank only adds HfO₂ to HfO₂, which should shift nothing, yet its vacuum step lies 0.26 ± 0.05 V from that of the stack with no layer, for an unknown cause. So the zero of these shifts is unsure by about that much, and those from the blank were mostly more negative than the measured ones.", "threshold_shift_of_all_cells_V": {"mean": -0.716, "standard_error": 0.068, "cells": 125, "mean_from_the_stack_with_no_layer": -0.455}, "r2SCAN": {"vacuum_step_hafnia_less_silica_eV": -0.835, "slab_gap_eV": 3.074, "highest_filled_state_shares": {"Si": 0.0, "O": 0.95, "Hf": 0.05, "In": 0.0, "Po": 0.0}, "lowest_empty_state_shares": {"Si": 0.02, "O": 0.5, "Hf": 0.09, "In": 0.2, "Po": 0.19}, "threshold_shift_V": -0.674, "largest_force_left_eV_per_angstrom": 0.365, "dopants": {"In": {"effective_coordination_number": 5.31, "oxygen_bond_angstrom": 2.161, "share_of_its_oxygens_on_Si": 0.22, "share_of_its_oxygens_on_Hf": 0.67}, "Po": {"effective_coordination_number": 3.58, "oxygen_bond_angstrom": 2.081, "share_of_its_oxygens_on_Si": 0.45, "share_of_its_oxygens_on_Hf": 0.45}}, "Si_O_Si_bridges": 41, "oxygens_on_one_Si": 14, "O_O_bonds": 0}, "structure_from_the_learned_potentials": {"cell_angstrom": [10.5, 10.5, 30.0], "elements": "Si O O O O O O Si O Si O O Si O Si Si O O O O O O O Si O Si Si Si O Si O O Si O Si O O O Si Si O O O O O O Si Si O O O O O O Si Si O O O O O Si Si O O O O Si O Si O Si O Hf Hf O Hf Hf Hf O O Hf Hf O O Hf Hf O Hf O O O O O O O Hf O Hf Hf O O O Hf O O O O O O Hf O O Hf O O O Hf O O O Hf O O O Hf O Hf O O O O O O O Hf Hf O Hf Hf O O O O In O O Po O O O O Po O O Po O O Po O In O Po Po O O O", "tags": "00010101010100010110011010101001110000010110100111100011001011001011111012222121222122121121212221111221221122111111122222211221112121211221211111111111111111111111111", "positions_angstrom": [[4.192, 7.309, 6.535], [10.113, 2.678, 7.211], [5.676, 0.878, 5.413], [7.702, 7.671, 11.954], [7.445, 2.252, 6.919], [2.132, 2.986, 13.803], [2.158, 2.069, 6.69], [10.221, 10.16, 12.613], [2.629, 6.923, 6.308], [1.102, 2.336, 12.671], [1.363, 6.406, 8.636], [1.277, 5.707, 11.054], [7.486, 5.762, 8.87], [6.693, 7.176, 8.757], [5.198, 10.013, 6.232], [8.363, 0.324, 10.084], [8.448, 8.192, 6.669], [7.908, 5.54, 10.425], [1.28, 4.484, 15.875], [10.499, 6.681, 6.268], [5.989, 3.708, 5.546], [3.746, 3.372, 10.277], [2.002, 8.202, 10.178], [3.377, 1.341, 7.486], [6.004, 6.384, 13.934], [1.363, 6.176, 7.008], [6.566, 3.447, 17.543], [5.959, 2.256, 6.296], [5.304, 1.503, 12.678], [1.162, 3.162, 7.372], [6.44, 9.789, 7.254], [1.409, 5.554, 13.599], [0.988, 6.969, 10.074], [9.496, 10.467, 11.183], [8.837, 1.728, 7.516], [5.156, 6.067, 6.176], [8.263, 9.516, 9.072], [6.666, 4.734, 7.916], [5.213, 7.354, 9.374], [0.483, 5.195, 12.343], [4.788, 8.552, 5.629], [4.433, 4.879, 12.337], [4.985, 5.764, 9.954], [4.737, 2.256, 7.396], [7.038, 0.823, 10.906], [1.644, 3.34, 8.927], [6.424, 5.077, 6.322], [6.569, 2.087, 11.835], [6.278, 10.147, 18.722], [7.83, 2.51, 12.786], [9.511, 5.868, 12.494], [8.926, 6.031, 8.186], [8.643, 1.626, 9.124], [3.774, 10.405, 6.902], [4.85, 4.406, 10.84], [8.757, 6.651, 11.276], [4.245, 7.67, 8.133], [7.83, 5.786, 5.821], [4.926, 8.426, 10.528], [1.404, 4.589, 6.685], [6.158, 3.424, 10.978], [2.164, 4.488, 14.549], [8.938, 6.659, 6.676], [8.978, 0.225, 6.904], [3.199, 0.087, 13.597], [2.813, 1.052, 8.983], [9.925, 7.367, 10.396], [2.518, 2.415, 9.915], [1.864, 1.876, 11.302], [4.995, 5.142, 13.823], [0.188, 1.137, 13.217], [8.029, 9.513, 7.462], [0.896, 7.644, 16.185], [9.669, 1.491, 24.16], [4.421, 9.324, 23.059], [0.922, 7.885, 24.583], [6.17, 1.489, 24.16], [8.823, 1.02, 16.999], [9.669, 6.74, 24.159], [3.934, 8.996, 18.557], [2.671, 8.208, 22.766], [7.918, 9.327, 23.062], [2.67, 6.737, 24.156], [7.334, 4.653, 16.714], [0.916, 5.444, 24.526], [0.92, 4.074, 23.057], [9.704, 5.368, 20.426], [7.915, 5.447, 24.532], [2.702, 9.681, 20.065], [0.87, 9.499, 20.986], [7.921, 2.639, 24.586], [1.062, 9.384, 18.519], [6.17, 2.96, 22.771], [5.969, 7.818, 17.581], [7.921, 7.888, 24.587], [4.419, 7.885, 24.585], [7.918, 4.077, 23.06], [4.365, 4.196, 20.964], [4.949, 9.387, 16.854], [5.748, 8.303, 19.649], [7.742, 9.244, 20.813], [2.67, 2.957, 22.765], [4.418, 2.636, 24.585], [0.682, 7.327, 18.126], [7.915, 0.198, 24.535], [9.658, 0.238, 22.575], [9.024, 0.286, 18.935], [10.051, 7.248, 20.144], [0.922, 2.636, 24.584], [2.665, 0.233, 22.574], [2.853, 5.548, 20.477], [4.189, 8.094, 15.52], [5.897, 3.824, 14.293], [4.016, 2.67, 18.644], [5.169, 1.751, 19.947], [5.734, 4.194, 18.74], [2.671, 0.994, 19.246], [0.92, 9.324, 23.058], [9.668, 8.212, 22.771], [6.165, 0.237, 22.575], [0.916, 0.195, 24.527], [4.42, 4.075, 23.058], [2.666, 5.483, 22.573], [5.279, 2.604, 16.981], [9.24, 8.011, 17.89], [6.17, 6.737, 24.159], [6.164, 5.486, 22.573], [6.125, 5.191, 20.457], [2.737, 4.275, 18.863], [10.409, 5.302, 18.406], [4.42, 0.194, 24.53], [0.066, 0.176, 16.173], [6.171, 8.21, 22.771], [4.476, 9.303, 20.964], [9.657, 5.487, 22.574], [1.134, 3.792, 17.673], [9.623, 9.218, 20.003], [9.669, 2.961, 22.771], [2.67, 1.488, 24.158], [1.565, 0.633, 17.435], [4.419, 5.443, 24.529], [5.624, 0.069, 15.286], [7.985, 4.334, 20.874], [0.079, 2.164, 17.764], [7.65, 6.69, 17.367], [1.084, 9.301, 12.465], [7.955, 9.956, 16.268], [2.522, 8.796, 14.618], [9.221, 9.361, 13.656], [7.577, 2.338, 18.224], [2.608, 2.398, 17.122], [3.685, 4.997, 14.792], [4.41, 1.452, 14.566], [0.163, 3.608, 12.296], [8.228, 7.224, 15.227], [7.03, 0.98, 20.037], [0.946, 4.554, 20.901], [2.162, 7.086, 19.461], [7.1, 8.217, 13.838], [4.678, 6.65, 20.308], [9.648, 8.804, 15.78], [7.206, 6.643, 19.541], [3.139, 9.35, 11.387], [7.954, 3.853, 14.362], [3.062, 10.361, 16.286], [8.17, 2.328, 15.568], [3.44, 8.006, 12.856]]}, "structure_after_r2SCAN": {"cell_angstrom": [10.5, 10.5, 30.0], "elements": "Si O O O O O O Si O Si O O Si O Si Si O O O O O O O Si O Si Si Si O Si O O Si O Si O O O Si Si O O O O O O Si Si O O O O O O Si Si O O O O O Si Si O O O O Si O Si O Si O Hf Hf O Hf Hf Hf O O Hf Hf O O Hf Hf O Hf O O O O O O O Hf O Hf Hf O O O Hf O O O O O O Hf O O Hf O O O Hf O O O Hf O O O Hf O Hf O O O O O O O Hf Hf O Hf Hf O O O O In O O Po O O O O Po O O Po O O Po O In O Po Po O O O", "tags": "00010101010100010110011010101001110000010110100111100011001011001011111012222121222122121121212221111221221122111111122222211221112121211221211111111111111111111111111", "positions_angstrom": [[4.192, 7.309, 6.535], [10.113, 2.678, 7.211], [5.676, 0.878, 5.413], [7.75, 7.723, 11.925], [7.445, 2.252, 6.919], [2.228, 3.027, 13.76], [2.158, 2.069, 6.69], [10.354, 10.164, 12.603], [2.629, 6.923, 6.308], [1.166, 2.376, 12.663], [1.363, 6.406, 8.636], [1.295, 5.696, 11.039], [7.486, 5.762, 8.87], [6.693, 7.176, 8.757], [5.198, 10.013, 6.232], [8.429, 0.307, 10.094], [8.448, 8.192, 6.669], [7.92, 5.554, 10.423], [1.457, 4.502, 15.859], [10.499, 6.681, 6.268], [5.989, 3.708, 5.546], [3.812, 3.354, 10.178], [2.035, 8.19, 10.207], [3.377, 1.341, 7.486], [6.196, 6.229, 13.745], [1.363, 6.176, 7.008], [6.869, 3.384, 17.492], [5.959, 2.256, 6.296], [5.302, 1.668, 12.587], [1.162, 3.162, 7.372], [6.44, 9.789, 7.254], [1.454, 5.575, 13.578], [1.011, 6.974, 10.074], [9.618, 10.479, 11.156], [8.837, 1.728, 7.516], [5.156, 6.067, 6.176], [8.263, 9.516, 9.072], [6.666, 4.734, 7.916], [5.213, 7.354, 9.374], [0.501, 5.222, 12.338], [4.788, 8.552, 5.629], [4.548, 4.7, 12.301], [4.994, 5.767, 9.962], [4.737, 2.256, 7.396], [7.097, 0.76, 10.926], [1.644, 3.34, 8.927], [6.424, 5.077, 6.322], [6.626, 2.093, 11.751], [6.648, 10.248, 18.701], [7.884, 2.535, 12.699], [9.533, 5.889, 12.477], [8.926, 6.031, 8.186], [8.643, 1.626, 9.124], [3.774, 10.405, 6.902], [4.932, 4.353, 10.76], [8.771, 6.68, 11.258], [4.245, 7.67, 8.133], [7.83, 5.786, 5.821], [4.963, 8.468, 10.488], [1.404, 4.589, 6.685], [6.254, 3.389, 10.806], [2.268, 4.526, 14.491], [8.938, 6.659, 6.676], [8.978, 0.225, 6.904], [3.501, 0.013, 13.582], [2.813, 1.052, 8.983], [9.955, 7.376, 10.382], [2.549, 2.426, 9.891], [1.925, 1.925, 11.297], [5.138, 5.024, 13.76], [0.299, 1.156, 13.207], [8.029, 9.513, 7.462], [1.251, 7.687, 16.047], [10.047, 1.516, 24.032], [4.799, 9.349, 22.932], [1.3, 7.91, 24.456], [6.548, 1.514, 24.033], [9.13, 0.979, 16.982], [10.047, 6.765, 24.031], [4.462, 9.006, 18.316], [3.049, 8.232, 22.639], [8.297, 9.352, 22.935], [3.048, 6.762, 24.028], [7.6, 4.567, 16.585], [1.295, 5.469, 24.398], [1.298, 4.098, 22.93], [10.027, 5.452, 20.318], [8.293, 5.472, 24.405], [3.123, 9.447, 19.827], [1.33, 9.531, 20.874], [8.299, 2.664, 24.459], [1.353, 9.378, 18.388], [6.548, 2.984, 22.643], [6.482, 7.888, 17.526], [8.299, 7.913, 24.459], [4.797, 7.91, 24.457], [8.297, 4.102, 22.933], [4.694, 4.231, 20.831], [5.767, 9.639, 16.815], [6.204, 8.294, 19.559], [8.092, 9.266, 20.712], [3.048, 2.982, 22.638], [4.796, 2.661, 24.457], [1.004, 7.351, 17.976], [8.293, 0.223, 24.407], [10.036, 0.263, 22.448], [9.378, 0.308, 18.912], [10.391, 7.338, 19.961], [1.3, 2.66, 24.456], [3.044, 0.258, 22.446], [3.216, 5.602, 20.354], [5.092, 8.347, 15.26], [6.029, 3.758, 14.361], [4.322, 2.624, 18.648], [5.568, 1.825, 19.961], [6.045, 4.203, 18.631], [3.1, 0.868, 19.06], [1.299, 9.348, 22.931], [10.047, 8.237, 22.644], [6.543, 0.262, 22.447], [1.295, 0.22, 24.4], [4.798, 4.1, 22.93], [3.045, 5.508, 22.446], [5.599, 2.459, 17.001], [9.581, 7.907, 17.603], [6.548, 6.762, 24.032], [6.542, 5.511, 22.445], [6.494, 5.164, 20.346], [3.068, 4.296, 18.774], [10.756, 5.324, 18.326], [4.798, 0.219, 24.403], [0.328, 0.088, 16.141], [6.549, 8.235, 22.644], [4.862, 9.278, 20.812], [10.036, 5.512, 22.446], [1.442, 3.764, 17.642], [10.064, 9.319, 20.017], [10.048, 2.986, 22.644], [3.048, 1.513, 24.03], [1.928, 0.617, 17.313], [4.798, 5.468, 24.402], [6.055, 0.337, 15.072], [8.357, 4.311, 20.753], [0.434, 2.107, 17.705], [8.009, 6.578, 17.265], [1.244, 9.332, 12.511], [8.05, 9.946, 16.356], [3.16, 8.763, 14.692], [9.344, 9.4, 13.635], [7.943, 2.354, 18.175], [2.921, 2.426, 17.044], [3.8, 5.039, 14.706], [4.597, 1.508, 14.532], [0.182, 3.63, 12.341], [8.327, 7.219, 15.112], [7.386, 1.009, 20.074], [1.294, 4.652, 20.768], [2.56, 7.249, 19.387], [7.054, 8.117, 13.816], [5.087, 6.661, 20.148], [9.839, 8.771, 15.61], [7.656, 6.586, 19.455], [3.189, 9.324, 11.402], [8.111, 3.768, 14.309], [3.581, 10.419, 16.228], [8.566, 2.276, 15.456], [3.66, 7.962, 12.8]]}, "run_times": ["melt and quench of 2 cells with the learned potential PET-MAD, 64 runs (167 atoms): 2,156 to 4,934 s each on 4 vCPUs (AMD EPYC, Intel Xeon).", "r²SCAN relaxation, 125 runs (167 atoms): 555 to 2,486 s each on 16 vCPUs (AMD EPYC, Intel Xeon).", "HSE06 single point, 4 runs (167 atoms): 668 to 1,699 s each on 16 vCPUs (AMD EPYC, Intel Xeon)."]}